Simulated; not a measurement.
{"formula": "Mg5TeSe4", "space_group": "I-4m2", "property": "barrier to an ion's migration", "of": {"ion": "Mg", "charge": 2, "mechanism": "interstitial", "path": "the easiest"}, "method": {"name": "HSE06 in a supercell, on paths from nudged elastic bands in the learned potential PET-MAD", "program": "The DFT code, with UPET 0.3.1 and ASE 3.30 for the paths", "known_error": "In our tests on 21 barriers of charged defects in insulators, nearly all of them vacancies, HSE06 missed the measured one by 0.16 eV on average and was too low in 17, where r²SCAN missed by 0.13 eV."}, "notes": ["The barrier is the least energy, above the lowest form of one isolated interstitial, at which the hops that were found join into an endless path. The energy to make the interstitial, its binding to other defects, and zero-point motion are left out.", "The potential's own figures, the hops' lengths, the neighbours at the saddle and the size corrections come from structures that the learned potential PET-MAD relaxed and DFT didn't. The potential was trained on r²SCAN, and has no notion of charge.", "Each energy has its own size correction, for the strain between the defect and its periodic copies, which the potential finds in a cell of 180 atoms.", "HSE06 samples the supercell's whole zone with one special k-point.", "The search follows a limited number of forms and hops, and can miss a lower path.", "Fixed settings of the search for hops, unless a run says otherwise: BFGS relaxes the defect's forms to 0.015 eV/Å or for 150 steps, whichever comes first. Each hop is first relaxed halfway along, in up to 5 of the roomiest ways past the atoms in between. Only hops that may bear on a barrier, and a few more, get a band, by one of those ways. Another way gets one only if its middle lies below that band's top, so a lower way can be missed. A band starts with 5 to 9 images between its ends, and has springs of 1 eV/Å² and the improved tangent. FIRE moves it to 0.3 eV/Å or for 25 steps, and then, with its top image climbing and looser limits for the others, to 0.04 eV/Å or for 80 steps. A band that passes a resting place is split there. A top image that hasn't settled is then moved on its own, by BFGS. A hop is given up if its ends relax to other places, if over 0.12 eV/Å is left on its top image, or if an atom jumps over 2.2 Å between images. In a larger cell BFGS relaxes each form and saddle to 0.01 eV/Å or for 110 steps, with a saddle kept from moving along its unstable mode, or along its band if none is found. It counts as lost there if its fastest atom's distance to one of its 4 nearest neighbours changes by over 0.3 Å. Any band still running 120 minutes into the search is stopped, and so is any relaxation at 180 minutes.", "Fixed settings of the denser bands in PET-MAD: up to 12 hops that still have no saddle, and may decide the easiest path or the barrier that was asked for, get such bands from two starts, and keep the lower. Those have 7 to 35 images between their ends, whatever number the run has set, and springs of 5 eV/Å². FIRE moves them whole for up to 250 steps, and only then do their top images climb, by BFGS. They are given up 220 minutes into the search, and in this potential the search's other two limits on time are 180 minutes longer than usual.", "Fixed settings of DFT's correction of a hop: it takes up to 10 quasi-Newton steps, which start from the potential's force constants and move no atom over 0.2 Å. They end once the next is predicted to change the energy by under 0.02 eV, or 0.06 after the last that is allowed, and that change is added. A saddle whose first forces reach 0.15 eV/Å (rms) is also tested by a step off it, if any step is left. HSE06 takes its own such steps after the semilocal functional's, from that one's geometry and force constants wherever it has settled the cell.", "The values leave out spin–orbit coupling.", "The remaining notes are on the crystal's structure and ground state.", "The gap in r²SCAN+rVV10 is typically 20 to 30% too narrow, by our tests."], "caution": "Some of these results are doubtful; see the notes after them.", "values": {"barrier_eV": 0.22, "path_crosses_the_crystal": "in the ab plane", "hops_calculated_in_DFT": [{"between": "form A and form A", "atoms_move_in_step": false, "atoms_move_by_Å": [2.75, 2.75], "saddle_above_the_lowest_form_eV": 0.22}], "energy_above_the_lowest_form_eV": {"form A": 0.0, "form B": 0.12}, "neighbours_of_the_ion_that_moves_fastest_at_the_saddle": {"at_the_limiting_saddle": "1 Se at 2.45 Å and 2 Te at 2.75 Å", "nearest_other_atom_there": "Mg at 3.19 Å", "nearest_Se_there_had_they_not_moved": "2.25 Å", "nearest_Se_when_it_is_on_its_lattice_site": "2 at 2.58 Å"}, "size_correction_in_the_barrier_eV": -0.08, "by_the_learned_potential_alone": {"barrier_eV": 0.24, "energies_along_the_limiting_hop_without_size_correction_eV": [0.0, 0.16, 0.33, 0.3, 0.27, 0.3, 0.32, 0.14, 0.0]}}, "structure": {"cell": {"a": 4.274, "c": 29.988}, "sites": [["Mg", "2a", 0, 0, 0], ["Mg", "4e", 0, 0, 0.1925], ["Mg", "4e", 0, 0, 0.4041], ["Te", "2c", 0, 0.5, 0.25], ["Se", "4f", 0, 0.5, 0.048], ["Se", "4f", 0, 0.5, 0.6441]], "relaxed_in": "r²SCAN+rVV10", "starting_structure": "a calculated one, made by putting other elements into a structure from the Materials Project or the Crystallography Open Database and relaxing it with the learned potential PET-OMat"}, "ground_state": {"method": "r²SCAN+rVV10", "program": "dft", "energy_above_hull_meV_per_atom": 30, "magnetic_order": "none"}, "notes_on_the_results": {"notes": ["The supercell has 90 atoms and repeats every 12.8 Å, with the crystal's lattice held. The interstitial is made by adding Mg²⁺, against a uniform background charge, so no polaron goes with it. The lattice is r²SCAN+rVV10's, and HSE06's own could give another barrier. Nothing is added to HSE06 for the dispersion forces that the ground state's method has. The potential has no notion of charge, so its own energies may be those of another charge.", "As the potential relaxes it, without DFT, the interstitial can rest in several forms. Form A is at (0.50, 0.00, 0.25), with 4 Te at 2.95 Å, 2 Se at 2.98 Å and 4 Mg at 3.04 Å. Form B, which is 0.05 eV higher, is at (0.00, 0.00, 0.30), with 2 Se at 2.56 Å and 2 Te at 2.70 Å. Form C, which is 0.16 eV higher, is at (0.50, 0.50, 0.40), with 4 Se at 2.53 Å and 6 Mg at 3.17 to 3.21 Å. Form D, which is 0.19 eV higher, is at (0.00, 0.00, 0.50), with 4 Se at 2.53 Å and 6 Mg at 3.15 to 3.22 Å.", "For the lowest interstitial, the limiting saddle and the other form, DFT's energy is that of a structure which the potential relaxed and DFT didn't, since DFT's forces on it were already small.", "In the potential, and before any correction for the cell's size, the limiting hop has a resting place on the way, 0.06 eV below the saddle.", "For comparison, r²SCAN+rVV10 by the DFT code puts the limiting saddle 0.23 eV above the same form of the interstitial, with the same correction for the cell's size, where HSE06 has 0.22. r²SCAN+rVV10's forces were already small for the interstitial and the saddle, which it left as the potential had relaxed them.", "On the interstitial and the saddle as the potential had relaxed them, HSE06 found forces of 0.03 and 0.04 eV/Å (rms), for which the change from relaxing, under 0.02 eV, was only estimated.", "Of 40 candidate hops, the potential has a finished band for 27. The search dropped 4 of the 40 beforehand, for lying over about 5 eV halfway or for sliding to another resting place. With no correction for the cell's size, it has the limiting hop's top at 0.33 eV. The lowest hops that this calculation left to the potential are one from form B to form B, in which 2 atoms move together, by 3.02 and 3.02 Å, with its top at 0.66 eV; one from form A to form B, in which 2 atoms move, but not in step, by 3.02 and 2.75 Å, at 0.67 eV; one from form B to form B, in which 2 atoms move together, by 3.03 and 3.02 Å, at 0.68 eV. Those with no finished band include one from form A to form C, in which 2 atoms move, by 5.08 and 2.88 Å, whose roughly relaxed middle lies at 0.74 eV.", "HSE06's barrier was sought only for the easiest path. In the semilocal functional, the easiest path takes 0.23 eV, and joining hops into one network in all three directions takes 1.11 eV, by a calculation that rests partly on structures which only the potential relaxed.", "In the supercell the potential has 0.33 eV for the saddle that limits its own easiest path, and on the same structures, with no atom moved, a second potential, PET-OMat, has 0.29 eV."]}, "run_times": {"this_property": ["HSE06 single point (10 atoms, 25 k-points): 20 s on 16 vCPUs (Intel Xeon).", "HSE06 single point, 3 runs (91 atoms, 1 k-point, charged cell): 1.8 to 3.3 min each on 32 vCPUs, summing to 8.3 min.", "The learned potential PET-MAD, relaxations and nudged elastic bands for an interstitial's hops, then single points of the smaller cell in PET-OMat (91 atoms, at least 27 paths, minima and saddles relaxed again with 181 atoms): 60 min on 16 vCPUs (AMD EPYC).", "The learned potential PET-MAD, finite-difference Hessian to precondition DFT's steps, 3 runs (91 atoms): 65 to 66 s each on 4 vCPUs (AMD EPYC), summing to 3.3 min.", "r²SCAN+rVV10 single point, 3 runs (91 atoms, 1 k-point, charged cell): 15 to 24 s each on 16 vCPUs, summing to 59 s.", "Together these used 21 vCPU-hours."]}}